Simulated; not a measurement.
{"formula": "GdZrAu2Ga2", "space_group": "P-6m2", "property": "relaxed structure and formation energy", "method": {"name": "r²SCAN", "program": "our DFT code", "known_error": "On alloys and other crystals with few anions or none in our tests, it missed measured formation enthalpies by 0.05 eV per atom and volumes by 1.5% on average. Its competing phases and elements may have used any of our builds. Put on one zero, their energies agreed within 0.13 meV per atom in nine of ten, but about one magnetic run in fifty ended in another state."}, "notes": ["A learned potential took the relaxation's first steps, and DFT finished it. No distortion of lower symmetry was looked for, except any that an order of spins or orbitals brings, so the crystal may be unstable against one.", "The values with spin–orbit coupling rest on a further run, with no atom moved and the spins started along c. All the others leave it out. In our tests on six compounds, our DFT code and VASP differed by 0.01 eV per atom on average in the coupling's effect on the formation energy.", "The hull is built from a list of measured and predicted phases of these elements, in the same method. Most of those were relaxed by a learned potential and then loosely by DFT, which in a few left the potential's cell as it was.", "In our tests the cohesive energies of 22 transition metals missed by 0.4 eV per atom on average, and a compound carries its elements' errors in proportion.", "The states at the Fermi level are averaged over about 0.1 eV.", "Our list of phases has no other structure of this formula, so none was compared.", "r²SCAN can choose the wrong magnetic order in a metal."], "structure": {"cell": {"a": 4.46, "c": 6.903}, "sites": [["Gd", "1a", 0, 0, 0], ["Zr", "1b", 0, 0, 0.5], ["Au", "2h", "1/3", "2/3", 0.2684], ["Ga", "2i", "2/3", "1/3", 0.2935]], "relaxed_in": "r²SCAN", "before_relaxation": {"source": "a calculated one, made by putting other elements into a structure from the Materials Project or the Crystallography Open Database and relaxing it with the learned potential PET-OMat", "space_group": "P-6m2", "cell": {"a": 4.488, "c": 6.97}, "sites": [["Gd", "1a", 0, 0, 0], ["Zr", "1b", 0, 0, 0.5], ["Au", "2h", "1/3", "2/3", 0.2631], ["Ga", "2i", "2/3", "1/3", 0.2993]]}}, "values": {"formation_energy_eV_per_atom": -0.767, "energy_above_hull_meV_per_atom": 8, "cohesive_energy_eV_per_atom": 4.47, "band_gap_eV": 0.0, "states_at_fermi_level_per_eV_per_atom": 0.42, "unenhanced_sommerfeld_coefficient_mJ_per_K2_per_mol_of_atoms": 0.99, "density_g_per_cm3": 10.92, "volume_Å3_per_atom": 19.82, "magnetic_order": "ferromagnetic", "kind_of_order_is_decided_in_this_method": true, "net_moment_μB_per_formula_unit": 7.75, "formation_energy_with_spin_orbit_eV_per_atom": -0.794, "band_gap_with_spin_orbit_eV": 0.0, "states_at_fermi_level_with_spin_orbit_per_eV_per_atom": 0.43, "dimensions_of_bonding": 3, "is_polar": false, "nearest_neighbours_Å": {"Au–Ga": 2.58, "Zr–Ga": 2.94, "Gd–Au": 3.17}, "neighbours": {"Gd": "6 Au at 3.17 Å, 6 Ga at 3.28 Å and 2 Zr at 3.45 Å", "Zr": "6 Ga at 2.94 Å, 6 Au at 3.03 Å and 2 Gd at 3.45 Å", "Au": "3 Ga at 2.58 Å, 3 Zr at 3.03 Å, 3 Gd at 3.17 Å and 1 Au at 3.20 Å", "Ga": "3 Au at 2.58 Å, 1 Ga at 2.85 Å, 3 Zr at 2.94 Å and 3 Gd at 3.28 Å"}, "lowest_mixture_of_other_formulas": [{"formula": "GdAuGa", "space_group": "Imm2", "share_of_atoms": 0.5, "formation_energy_eV_per_atom": -0.871, "structure_is_by_analogy": true}, {"formula": "ZrAuGa", "space_group": "P-6m2", "share_of_atoms": 0.5, "formation_energy_eV_per_atom": -0.68, "structure_is_from": "the Materials Project"}], "energy_above_that_mixture_meV_per_atom": 8}, "notes_on_the_results": {"notes": ["The formation energy is relative to ferromagnetic hcp Gd, ω-Zr (lower in r²SCAN than its usual form), fcc Au and α-Ga."]}, "run_times": {"relaxation_and_ground_state": ["Our DFT code, r²SCAN single point, 7 runs (spin-polarised): from 13 s (6 atoms, 100 k-points) to 39 s (6 atoms, 1,008 k-points) on 4 vCPUs (Intel Xeon), summing to 3.1 min.", "Our DFT code, r²SCAN single point, 4 runs (spin-polarised): from 27 s (12 atoms, 300 k-points, light settings) to 44 s (12 atoms, 504 k-points) on 16 vCPUs (Intel Xeon), summing to 2.3 min.", "Our DFT code, r²SCAN relaxation, 2 runs (spin-polarised): 16 s (6 atoms, 486 k-points, 6 steps) and 22 s (12 atoms, 168 k-points, 5 steps) on 16 vCPUs (Intel Xeon).", "Our DFT code, r²SCAN single point with band energies (6 atoms, 1,008 k-points, bands at 174 k-points, spin-polarised): 26 s on 16 vCPUs (Intel Xeon).", "Our DFT code, r²SCAN single point with density of states (6 atoms, 245 k-points, 1,960-point k-mesh for the density of states, spin-polarised): 48 s on 4 vCPUs (Intel Xeon).", "Our DFT code, r²SCAN+SOC single point with density of states (6 atoms, 245 k-points, 1,960-point k-mesh for the density of states): 25 s on 16 vCPUs (Intel Xeon).", "Together these used 76 vCPU-minutes."]}}